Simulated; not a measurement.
{"formula": "Ge2SeS", "space_group": "P2_1/m", "property": "point defect", "of": {"defect": "S on Se's site"}, "method": {"name": "DD-RSH-CAM supercell at one k-point, with the atoms held where r²SCAN+rVV10 left them after a search in PBEsol, and corrected for its size", "program": "VASP 6.6.1, with our DFT code for the band gap and the permittivities, and pydefect 0.10.1 for the correction", "known_error": "This sort of defect wasn't checked systematically, but donors' levels deeper than 0.1 eV were 0.4 eV from measured ones on average, and anion vacancies' 0.2 eV."}, "notes": ["Charges from +2 to −2 were calculated, in a supercell of 48 atoms whose images lie 9.7 Å apart. There, at one mean-value k-point, away from Γ, VASP relaxed 16 defect structures with PBEsol, and then, with r²SCAN+rVV10, the best at each charge that the defect held. A relaxation stops, often at its first step in the second functional, once it is predicted to gain under 4 meV more in the first or 8 meV in the second, and that gain is counted. One that runs out of steps may have up to 50 meV left. The size correction (after Kumagai and Oba) uses a static permittivity of 17 to 22 by axis.", "An electron that might trap itself beside it wasn't sought. Only the nearest neighbours are listed, so longer bonds may be left out.", "The remaining notes are on the crystal's structure and ground state.", "The gap in r²SCAN+rVV10 is typically 20 to 30% too narrow, by our tests."], "values": {"host_band_gap_eV": 1.5, "stable_charges": [0], "transition_levels": []}, "structure": {"cell": {"a": 4.499, "b": 3.708, "c": 10.725, "beta": 90.54}, "sites": [["Ge", "2e", 0.1103, 0.25, 0.3669], ["Ge", "2e", 0.3631, 0.25, 0.8847], ["Se", "2e", 0.5082, 0.25, 0.6536], ["S", "2e", 0.9856, 0.25, 0.1462]], "relaxed_in": "r²SCAN+rVV10", "starting_structure": "an ordered model of a disordered alloy, made by putting other elements into a structure from the Materials Project or the Crystallography Open Database and relaxing it with the learned potential PET-OMat"}, "ground_state": {"method": "r²SCAN+rVV10", "program": "our DFT code", "energy_above_hull_meV_per_atom": 30, "magnetic_order": "none"}, "repeats": [{"of": "the study of a defect in DD-RSH-CAM", "report": ["Our DFT code repeated one DD-RSH-CAM run for each charge that counts, on the structure that was picked from VASP's runs, with its own PAW files. Counting from the valence-band top, it has no level in the gap. VASP's values are in brackets. The gap, the step from the supercell's k-point to the true valence-band top and the permittivity weren't repeated. Our DFT code's orbitals weren't examined, so VASP's runs decide which states count.", "VASP finds no donor level, and the states that our DFT code repeated give none. VASP finds no acceptor level, and the states that our DFT code repeated give none."], "run_times": {"this_calculation": ["Our DFT code, DD-RSH-CAM single point, 3 runs (48 atoms, 1 k-point): from 3.0 min to 3.8 min (charged cell) on 16 vCPUs (AMD EPYC), summing to 9.8 min.", "pydefect, finite-size charge corrections: 3 s on 4 vCPUs (AMD EPYC).", "Our DFT code, r²SCAN+rVV10 single point with band energies (8 atoms, 120 k-points, bands at 26 k-points): 14 s on 4 vCPUs (AMD EPYC).", "Together these used 2.6 vCPU-hours."]}}], "notes_on_the_results": {"notes": ["VASP then ran DD-RSH-CAM on two of the defect's structures and on the perfect cell, with the atoms held. Those are the states that were stable in r²SCAN or might become so, and the hybrid hasn't tested any other charge. The valence-band top is the perfect cell's highest level, moved by r²SCAN's step from its k-point to the true top, and the gap of 1.5 eV is DD-RSH-CAM's by our DFT code. DD-RSH-CAM's share of exact exchange falls from 100% at short range to 8% at long range, which is the inverse of the crystal's electronic permittivity, and is half way between at 0.4 Å.", "The defect is neutral at every Fermi level, with no level found in the gap. No positive state was found to be stable in the gap. No negative state was found to be stable in the gap (though the crossing (0/−2) lies only 0.18 eV inside the conduction band).", "Counting from the valence-band top, the study from r²SCAN+rVV10's energies, in HSE06's gap of 1.5 eV, has no level in the gap.", "At a charge of 0, it has 3 Ge at 2.42 Å, where Se had 3 Ge at 2.54 to 2.57 Å."]}, "run_times": {"this_property": ["Our DFT code, r²SCAN DFPT permittivity and Born charges with their ground state (8 atoms, 120 k-points, 360-point k-mesh for the density and further k-points of its own for the field's response): 80 s on 16 vCPUs (AMD EPYC).", "Our DFT code, RPA@r²SCAN dielectric matrix at one q-point with its ground state (8 atoms, 4 k-points, 746 empty bands, 150 eV screening cutoff): 14 s on 16 vCPUs (AMD EPYC).", "Our DFT code, DD-RSH-CAM single point (8 atoms, 96 k-points): 49 s on 16 vCPUs (AMD EPYC).", "Our DFT code, DD-RSH-CAM's screened stand-in single point with band energies (8 atoms, 96 k-points, bands at 4 k-points): 2.0 min on 16 vCPUs (AMD EPYC).", "Our DFT code, r²SCAN single point, 2 runs (8 atoms): 7 s (60 k-points) and 12 s (200 k-points) on 4 vCPUs (AMD EPYC).", "Our DFT code, r²SCAN single point with band energies, 3 runs (8 atoms): from 6 s (60 k-points, bands at 24 k-points) to 16 s (60 k-points, bands at 110 k-points) on 4 vCPUs (AMD EPYC), summing to 33 s.", "Our DFT code, HSE06 single point with band energies (8 atoms, 96 k-points, bands at 4 k-points): 1.8 min on 16 vCPUs (AMD EPYC).", "Our DFT code, r²SCAN DFPT Γ-point phonons, permittivity and Born charges with their ground state (8 atoms, 120 k-points, 360-point k-mesh for the density and further k-points of its own for the field's response): 2.0 min on 16 vCPUs (AMD EPYC).", "pydefect, finite-size charge corrections, 17 runs: 2 to 4 s each on 4 vCPUs, summing to 41 s.", "Its runs, timed or not, include those on the perfect crystal, and the semilocal search for the defect's structures."]}}